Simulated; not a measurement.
{"formula": "AuZn11In", "space_group": "C2/m", "property": "plasma frequency and Fermi velocity", "method": {"name": "r²SCAN", "program": "The DFT code and BoltzTraP2 26.3.1", "known_error": "In our tests on 28 metals, its plasma frequencies missed the measured ones by 13% in the median and were mostly too high, most of all in the magnets Fe and FeSn, at 1.7 and 2.6 times the measured."}, "notes": ["BoltzTraP2 interpolated the bands from 6280 irreducible k-points. The sums over the Fermi surface are at 300 K, without spin–orbit coupling. The plasma frequency is Drude's, unscreened. All electrons are taken to have one mean free path λ, which isn't calculated. Correlations that make electrons heavier are left out."], "structure": {"cell": {"a": 5.107, "b": 13.213, "c": 6.485, "beta": 108.19}, "sites": [["Au", "2a", 0, 0, 0], ["Zn", "2b", 0, 0.5, 0], ["Zn", "4f", 0.25, 0.25, 0.5], ["Zn", "8j", 0.1127, 0.1158, 0.7189], ["Zn", "8j", 0.1529, 0.3211, 0.8562], ["In", "2d", 0, 0.5, 0.5]], "relaxed_in": "r²SCAN", "starting_structure": "a calculated one from the Alexandria database"}, "values": {"plasma_frequency_eV": 6.67, "rms_fermi_velocity_1e5_m_per_s": 9.89, "resistivity_times_mean_free_path_1e-16_ohm_m2": 11.8, "lowest_plasma_frequency_eV": 6.51, "highest_plasma_frequency_eV": 6.77, "resistivity_times_mean_free_path_along_best_axis_1e-16_ohm_m2": 11.2, "resistivity_times_mean_free_path_along_worst_axis_1e-16_ohm_m2": 12.1}, "ground_state": {"method": "r²SCAN", "program": "dft", "energy_above_hull_meV_per_atom": 82, "magnetic_order": "none"}, "notes_on_the_results": {"notes": ["The plasma frequency is 6.77 eV at 2° from [10−1], 6.72 along b and 6.51 at 16° from [101], with a root mean square of 6.67. On their own k-mesh, these sums have 0.28 states per eV and atom at the Fermi level.", "The resistivity times λ is 11.2 × 10⁻¹⁶ Ω m² at 5° from [10−1], 12.0 along b and 12.1 at 20° from [101], with a harmonic mean of 11.8."]}, "run_times": {"this_property": ["r²SCAN single point with band energies, 13 runs (13 atoms, 240 k-points): from 12 s (bands at 114 k-points) to 2.0 min (bands at 1,570 k-points) on 16 vCPUs, summing to 7.4 min.", "BoltzTraP2, band interpolation and Boltzmann transport, 4 runs (13 atoms, 8 bands): from 15 s (114 irreducible k-points) to 45 s (2,191 irreducible k-points) on 4 vCPUs (AMD EPYC), summing to 99 s.", "BoltzTraP2, band interpolation and Boltzmann transport (13 atoms, 8 bands, 6,280 irreducible k-points): 1.7 min on 32 vCPUs (Intel Xeon).", "Together these used 3.0 vCPU-hours."]}}